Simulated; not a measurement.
{"what": "Modifying a surface, as before an etch: added H, on bare Si(111), with adatoms and rest atoms (2×2)", "coverage": "18 H atoms in the cell, which is 11.7 per nm², or 3/2 for each (1×1) cell of the unreconstructed face", "series": "The coverage changes, through 2, 4, 6, 8, 12, 16, 18 and 24 in the cell.", "method": "Plane-wave PAW DFT in our DFT code, with a smooth cutoff centred on 570 eV, a Γ-centred 3×3 mesh, a dipole correction, and Gaussian smearing of 0.02 eV, extrapolated to zero. Slabs and gases were relaxed in r²SCAN+rVV10. RPBE, rev-vdW-DF2 and HSE06 are single points on the r²SCAN+rVV10 structures and lattice, and of those only rev-vdW-DF2 has dispersion. The cell keeps the untreated lattice, so a modified layer can be strained. Energies have no zero-point, thermal or spin–orbit terms, and none is a barrier. Each slab's energy had a search for lower electronic states, spin-polarised ones included (a lighter one in HSE06). Each gas is the lowest of a few shapes, in each functional's own lowest spin, which needn't be the measured ground state.", "starting_surface": "H₁₂Si₇₅, over 153.5 Å². The slab was cut from the bulk crystal, with 3 bilayers, adatoms on T4 sites and an H-capped back. The lowest bilayer and its H are held. The (2×2) pattern is a model of the real face's larger 7×7 reconstruction.", "search": "Basin hopping with short anneals, on the learned potentials PET-MAD-XS and PET-MAD-S (1.6), which have no spin, tried 19,046 structures, with the added atoms on the surface, in its bonds and beneath it. From the lowest, 400 more were tried on another learned potential. The lowest structures at a neighbouring coverage (after a further search) and with other added elements were also tried here, first on a learned potential. The surface's own atoms could move, but none was added or lost. A structure didn't count if a molecule had come off (but for a hydride that hydrogen bonds hold), if two like added atoms had bonded, if one lay among the held atoms, or if it stood over 6 Å above the starting top. DFT calculated 20 of them and relaxed 13, with PET-MAD-S choosing the optimiser's steps. The lowest in this cell needn't be the real surface's form, nor one that it can reach.", "known_errors": "This kind's check against measurements passed for structures, and missed for energies and levels. In r²SCAN+rVV10, 25 bond lengths of adatoms on metals, Si and Ge were off by a mean 1.3% (0.03 Å), and the commonest site was right in all 30 layers, though for I on Ni(100) the lowest structure was a rebuilt one, and not the measured overlayer. It overbound H, O, Cl and I on metals by a mean 12% of the bond to the free atom (0.41 eV in 14 cases, against a mark of 8%), and by 28% in the four with a halogen. On those 14, rev-vdW-DF2 erred by 12% and RPBE by 5%. They take the lowest calculated coverage, which can be below the measured one. In r²SCAN+rVV10, eight changes of a work function, ionisation energy or electron affinity were off by a mean 38% (0.51 eV, against a mark of 25%), and 11 of 12 measured signs were right. The largest error was 87% (2.6 eV), for O on diamond, where the search found a rebuilt layer that the real surface needn't have. No binding energy was checked on a semiconductor. Against nine measured enthalpies of reactions among main-group gases, the bare electronic energies were off by a mean 2% (0.16 eV) in r²SCAN+rVV10, 8% in RPBE, 5% in rev-vdW-DF2 and 2% in HSE06. Against four of tungsten's fluorides, which also lack spin–orbit coupling, r²SCAN+rVV10 overbound by a mean 7% (0.9 eV). Removal energies haven't been checked against measurements, and aren't etch rates. They can jump by several eV between coverages, with how well the hole heals. Of about 1,600 whose remaining atoms another calculation also reached, a fifth were over 10% lower with the rest in its lowest known form. RPBE's removal energies can be far below the others'. In one test each on Si, TiN and HfO₂, relaxing the slabs in RPBE at its own volume raised them by 1, 5 and 19% (up to 0.65 eV), which closed under a fifth of that difference. A second search, twice as hard and from another seed, ended over 0.05 eV a cell above or below the first in 3 of 78 plain overlayers, and in 33 of 76 rebuilt layers. Those 33 differed by a median 3% of the mean reaction energy (0.04 eV), and four by over 10%. On the same structures and one k-point, VASP differed from our DFT code by a mean 0.7% in both 173 reaction energies (0.01 eV) and 100 removal energies (0.03 eV). Lower structures can still have been missed. A rebuilt layer's shift of levels depends on the structure that its search ended in, which all the methods share. In 76 such layers a second search moved it by a mean 22% (0.24 eV) in r²SCAN+rVV10, and by up to 2 eV, with a change of sign. It moved 78 plain overlayers' shifts by a mean 4%, and seven of those by 0.05 to 0.5 eV.", "lowest_structure_in_r²SCAN+rVV10": "Back bonds broken in the cell: 9. Added atoms that lie beneath a neighbour: 0. Atoms other than H, N, O, S and halogens that lie over 1.2 Å from the starting places that they best match: 3 Si (up to 2.5 Å).", "reaction_energies_eV (negative is downhill)": [{"reaction": "1/2 H₂(g) → H(surface)", "mean_from_the_starting_surface": {"r²SCAN+rVV10": -0.72, "RPBE": -0.57, "rev-vdW-DF2": -0.64, "HSE06": -0.74}, "methods_on_its_sign": "they agree", "mean_from_16_to_18_in_the_cell": {"r²SCAN+rVV10": -0.14, "RPBE": -0.08, "rev-vdW-DF2": -0.13, "HSE06": -0.14}}, {"reaction": "H(g) → H(surface)", "mean_from_the_starting_surface": {"r²SCAN+rVV10": -3.06, "RPBE": -2.86, "rev-vdW-DF2": -3.07, "HSE06": -3.01}, "methods_on_its_sign": "they agree"}], "taking_off_an_atom": {"about": "The energy to take one atom of the surface into the gas, alone or with ligands from within 5 Å. PET-MAD-S ranked up to 12 unlike atoms that have enough within that reach, mostly with only their own and the nearest others, and DFT relaxed what the easiest of those left behind. That had no further search, so each value is an upper bound on its reaction's energy in this cell. A lone atom was taken from a modified site. Bonds and moves are net changes, since a like atom can drop into the hole. Only these products were tried.", "from_this_surface": [{"leaves_as": "SiH₃(g)", "its_unpaired_electrons_in_r²SCAN+rVV10": 1, "energy_eV": {"r²SCAN+rVV10": 3.01, "RPBE": 2.61, "rev-vdW-DF2": 3.07, "HSE06": 2.92}, "methods_on_the_sign": "they agree", "bonds_cut": {"Si–Si": 1}, "its_ligands": "It had 3 of its 3 ligands already.", "atoms_tried": 5, "largest_move_of_the_rest_Å": 0.09}, {"leaves_as": "SiH₂(g)", "its_unpaired_electrons_in_r²SCAN+rVV10": 0, "energy_eV": {"r²SCAN+rVV10": 3.02, "RPBE": 2.43, "rev-vdW-DF2": 2.78, "HSE06": 2.73}, "methods_on_the_sign": "they agree", "bonds_cut": {"Si–Si": 1, "Si–H": 1}, "net_bonds_gained_by_the_rest": {"Si–H": 1}, "its_ligands": "It had 2 of its 2 ligands already.", "atoms_tried": 5, "largest_move_of_the_rest_Å": 1.95}, {"leaves_as": "SiH₄(g)", "its_unpaired_electrons_in_r²SCAN+rVV10": 0, "energy_eV": {"r²SCAN+rVV10": 2.51, "RPBE": 2.07, "rev-vdW-DF2": 2.54, "HSE06": 2.42}, "methods_on_the_sign": "they agree", "bonds_cut": {"Si–Si": 1, "Si–H": 1}, "its_ligands": "It had 3 of its 4 ligands, and took 1 from other atoms.", "atoms_tried": 5, "largest_move_of_the_rest_Å": 0.08, "with_the_rest_in_its_lowest_known_form": {"about": "Another calculation reached a lower structure of the remaining atoms, by taking SiH₂ off the surface with added H (16 in the cell). Getting there from this one may take several hops, which weren't calculated.", "energy_eV": {"r²SCAN+rVV10": 0.48, "RPBE": 0.1, "rev-vdW-DF2": 0.5, "HSE06": 0.26}}}], "from_the_starting_surface": [{"leaves_as": "Si(g)", "its_unpaired_electrons_in_r²SCAN+rVV10": 2, "energy_eV": {"r²SCAN+rVV10": 5.23, "RPBE": 4.85, "rev-vdW-DF2": 5.2, "HSE06": 5.11}, "methods_on_the_sign": "they agree", "bonds_cut": {"Si–Si": 4}, "atoms_tried": 5, "largest_move_of_the_rest_Å": 0.53}]}, "the_modified_layer": {"about": "All in r²SCAN+rVV10, as means over each group. For the surface's own atoms, two numbers are the values before and after the modification. Bonds are judged by distance. A back bond joins two of the starting surface's atoms, other than H and terminal groups, and counts as broken once it's 25% longer or another atom has gone into it. ICOHP (more negative for a stronger covalent bond, and not a bond energy) and the bond order ICOBI come from our DFT code's own, still provisional projection, and compare only between bonds of the same elements. Bader's charges are left out where their basins are in doubt. Löwdin's depend on the projection, and show only trends.", "added_atoms": [{"atoms": "18 H, bonded to 1 Si", "height_over_those_Å": 1.0, "Bader_charge_e": -0.67, "Löwdin_charge_e": -0.06, "H–Si": {"length_Å": 1.491, "ICOHP_eV": -5.98, "ICOBI": 0.95}}], "lowest_and_highest_added_atom_over_the_starting_top_Å": [0.3, 1.67], "mean_distance_to_the_nearest_like_added_atom_Å": {"H": 2.73}, "the_surface's_atoms": [{"atoms": "9 Si, bonded to 1 H of the added atoms", "rise_Å": -0.11, "Bader_charge_e": [0.03, 0.67], "change_of_Löwdin_charge_e": 0.16, "back_bonds_an_atom": {"before": 3.7, "kept": 3.0, "broken": 0.7}, "kept_back_bonds": {"to": "Si", "length_Å": [2.383, 2.347], "ICOHP_eV": [-5.18, -5.56], "ICOBI": [0.904, 0.937]}}, {"atoms": "3 Si, bonded to 3 H of the added atoms", "rise_Å": 1.15, "Bader_charge_e": [0.13, 2.07], "change_of_Löwdin_charge_e": 0.25, "back_bonds_an_atom": {"before": 4.0, "kept": 1.0, "broken": 3.0}, "kept_back_bonds": {"to": "Si", "length_Å": [2.471, 2.341], "ICOHP_eV": [-4.28, -5.52], "ICOBI": [0.852, 0.967]}}], "broken_back_bonds_in_the_cell": 9}, "levels_eV": {"about": "The edges are the highest filled and lowest empty levels on the mesh, from the vacuum over the top face. The whole slab's are often states of its untreated back. They are a thin slab's, which may be surface states, and aren't the bulk's ionisation energy or electron affinity.", "edges": {"r²SCAN+rVV10": {"before": {"whole_slab": [-5.07, -4.35]}, "after": {"whole_slab": [-4.92, -3.63]}}, "HSE06": {"before": {"whole_slab": [-5.21, -4.15]}, "after": {"whole_slab": [-5.17, -3.46]}}}, "rise_of_the_vacuum_level_over_the_held_atoms'_potential": {"r²SCAN+rVV10": -0.25, "RPBE": -0.17, "rev-vdW-DF2": -0.18, "HSE06": -0.16}}, "other_structures": {"others_that_r²SCAN+rVV10_relaxed_to_within_0.01_to_0.2_eV_a_cell": 2}, "structure": {"about": "Relaxed in r²SCAN+rVV10, in Cartesian Å, and without its 60 deepest atoms.", "cell": [[13.315, 0.0, 0.0], [-6.657, 11.531, 0.0], [0.0, 0.0, 29.0]], "added": ["H -0.45 6.98 13.40", "H -0.41 4.57 13.40", "H 6.24 3.13 13.40", "H 4.16 9.61 13.40", "H 6.25 10.81 13.40", "H 4.15 1.91 13.39", "H 6.24 8.40 13.39", "H 6.25 0.71 13.39", "H -2.52 5.75 13.38", "H 2.23 3.85 12.03", "H 2.22 7.68 12.03", "H 12.19 1.92 12.03", "H -4.43 7.70 12.03", "H 5.54 5.77 12.03", "H -1.12 9.61 12.03", "H 8.88 0.01 12.03", "H 8.88 3.83 12.03", "H -4.43 11.52 12.03"], "others": ["Si 5.55 9.61 12.88", "Si -1.12 5.77 12.88", "Si 5.55 1.92 12.88", "Si 5.55 9.61 10.54", "Si 5.55 1.92 10.54", "Si -1.11 5.77 10.54", "Si 2.22 3.85 10.53", "Si 2.22 7.69 10.53", "Si 12.20 1.92 10.53", "Si -4.44 7.69 10.53", "Si -1.11 9.61 10.53", "Si 5.55 5.77 10.53", "Si 8.88 0.00 10.53", "Si 8.88 3.84 10.53", "Si -4.44 11.53 10.53", "Si 7.77 5.77 9.78", "Si 1.11 1.92 9.78", "Si 1.11 9.61 9.78", "Si 4.44 7.69 9.77", "Si 1.11 5.77 9.77", "Si 4.44 11.53 9.77", "Si 7.77 9.61 9.76", "Si 4.44 3.84 9.76", "Si -2.22 3.85 9.76", "Si 4.44 0.00 9.76", "Si -2.22 7.69 9.76", "Si 7.77 1.92 9.76"]}, "run_times": ["r²SCAN+rVV10 relaxation of the starting surface in our DFT code, with other functionals' single points (87 atoms): 509 s on 16 vCPUs (AMD EPYC).", "r²SCAN+rVV10 relaxations of a gas in our DFT code, with other functionals' single points, 6 runs (1 to 5 atoms): 29 to 470 s each on 8 vCPUs (AMD EPYC).", "r²SCAN+rVV10 relaxations with the treatment undone, in our DFT code (87 atoms): 296 s on 16 vCPUs (AMD EPYC 9755).", "r²SCAN+rVV10 relaxations of the surfaces that products leave behind, in our DFT code, with other functionals' single points, 2 runs (86 to 100 atoms): 1,273 to 2,370 s each on 16 vCPUs (AMD EPYC).", "HSE06 single points in our DFT code, from r²SCAN+rVV10's states (87 atoms): 68 s on one H100.", "basin hopping on the learned potentials PET-MAD-XS and PET-MAD-S (1.6), 3 runs (105 atoms): 2,548 to 3,231 s each on 16 vCPUs (AMD EPYC, Intel Xeon).", "random changes to structures, with no calculation, 2 runs: 8 s each on 4 vCPUs (AMD EPYC, Intel Xeon).", "relaxations with a learned potential, and not DFT, 3 runs (105 atoms): 2 to 17 s each on one shared H100.", "r²SCAN+rVV10 relaxations of a coverage's candidates in our DFT code, with other functionals' single points (105 atoms): 2,273 s on 16 vCPUs (AMD EPYC).", "HSE06 single points in our DFT code, from r²SCAN+rVV10's states (105 atoms): 101 s on one H200.", "a look for atoms to remove, on the learned potential PET-MAD-S (1.6): 75 s on 16 vCPUs (AMD EPYC 9755)."]}